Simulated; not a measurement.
{"series": "Core levels after adsorption of oxidants on bare β-Si₃N₄(10-10)", "what_changes": "the oxidant", "about": "These values are gathered from the members' own records, and the series may have further members that aren't given here. A pair of members is compared in the methods that have both. The methods disagree on it if two put it in opposite orders, each by more than any stated margin, and it's otherwise too close to tell if one is within that margin. Signs are counted likewise. A percentage is null where the mean size is within the margin. Agreement between methods doesn't show that they're right.", "quantities": [{"quantity": "O 1s binding energy from the clean face's vacuum level, in eV", "methods_and_checks": ["Plane-wave PAW DFT in VASP 6.6.1, as the difference of total energies with and without a core hole, corrected on a surface for the hole's periodic images. Each functional takes the same structure, which r²SCAN+rVV10 in our DFT code relaxed, mostly from a learned potential's proposal. Each element's binding energies are tied to one measured line, so the functionals' agreement on their size shows little, and it's their changes between members that test them. The runs have a frozen core, and on our test molecules r²SCAN's 2p shifts of Al, Si, P and S were on average 6 to 7% larger than all-electron PySCF's, by up to 0.6 eV, and some metals' were off by as large a share or more. A small shift whose initial- and final-state parts nearly cancel can be off by a larger one. A member with unlike atoms of an element gives the sort that its note names. Unless the quantity names an element, that atom can be of another element from one member to the next, as the one that binds comes first. Outside metals each face has its own zero, its vacuum level, so a change of binding energy between faces includes that of their potentials, and spectra wouldn't show it as it stands. Members can differ in their site and coverage, and their own records have the known errors."], "members": [{"member": "H2O", "note": "1s of O in H2O, bonded to 2 H, and to Si of the surface; its own record has a doubt; its sort is unchecked against measurements. Its energy was slow to settle, probably as electrons drifted into a level that the hole pulls down, so every functional's value may include some or all of that transfer. Its values, but for PBEsol's, are from a second start, which stops sooner, with less transfer of electrons, and where a transfer is real the first may be the better.", "r²SCAN": 543.04, "HSE06": 543.06, "PBEsol": 542.84}, {"member": "O3", "note": "1s of O in O3, bonded to O, and to Si of the surface; its own record has a doubt; its sort is unchecked against measurements. Its energy was slow to settle, probably as electrons drifted into a level that the hole pulls down, so every functional's value may include some or all of that transfer.", "r²SCAN": 538.28, "HSE06": 538.47, "PBEsol": 538.36}], "agreement": {"margin": 0.1, "all methods": {"on_each_member's_sign": {"agree": 2, "disagree": 0}, "on_each_pair's_order": {"agree": 1, "disagree": 0}}, "HSE06 against r²SCAN": {"on_each_member's_sign": {"agree": 2, "disagree": 0}, "on_each_pair's_order": {"agree": 1, "disagree": 0}, "mean_difference": 0.105, "mean_absolute_difference_as_percent_of_the_mean_size": 0.0, "mean_absolute_difference_in_changes_between_members_as_percent_of_their_mean_size": 3.6}, "PBEsol against r²SCAN": {"on_each_member's_sign": {"agree": 2, "disagree": 0}, "on_each_pair's_order": {"agree": 1, "disagree": 0}, "mean_difference": -0.06, "mean_absolute_difference_as_percent_of_the_mean_size": 0.0, "mean_absolute_difference_in_changes_between_members_as_percent_of_their_mean_size": 5.9}}}, {"quantity": "shift of the named atom's line from the free molecule's, in eV", "methods_and_checks": ["Plane-wave PAW DFT in VASP 6.6.1, as the difference of total energies with and without a core hole, corrected on a surface for the hole's periodic images. Each functional takes the same structure, which r²SCAN+rVV10 in our DFT code relaxed, mostly from a learned potential's proposal. Each element's binding energies are tied to one measured line, so the functionals' agreement on their size shows little, and it's their changes between members that test them. The runs have a frozen core, and on our test molecules r²SCAN's 2p shifts of Al, Si, P and S were on average 6 to 7% larger than all-electron PySCF's, by up to 0.6 eV, and some metals' were off by as large a share or more. A small shift whose initial- and final-state parts nearly cancel can be off by a larger one. A member with unlike atoms of an element gives the sort that its note names. Unless the quantity names an element, that atom can be of another element from one member to the next, as the one that binds comes first. Outside metals each face has its own zero, its vacuum level, so a change of binding energy between faces includes that of their potentials, and spectra wouldn't show it as it stands. Members can differ in their site and coverage, and their own records have the known errors."], "members": [{"member": "H2O", "note": "1s of O in H2O, bonded to 2 H, and to Si of the surface; counted from free H2O's O bonded to 2 H; its own record has a doubt; its sort is unchecked against measurements. Its energy was slow to settle, probably as electrons drifted into a level that the hole pulls down, so every functional's value may include some or all of that transfer. Its values, but for PBEsol's, are from a second start, which stops sooner, with less transfer of electrons, and where a transfer is real the first may be the better.", "r²SCAN": 3.14, "HSE06": 3.16, "PBEsol": 2.94}, {"member": "O3", "note": "1s of O in O3, bonded to O, and to Si of the surface; counted from free O3's O bonded to O; its own record has a doubt; its sort is unchecked against measurements. Its energy was slow to settle, probably as electrons drifted into a level that the hole pulls down, so every functional's value may include some or all of that transfer.", "r²SCAN": -3.47, "HSE06": -3.28, "PBEsol": -3.41}], "agreement": {"margin": 0.1, "all methods": {"on_each_member's_sign": {"agree": 2, "disagree": 0}, "on_each_pair's_order": {"agree": 1, "disagree": 0}}, "HSE06 against r²SCAN": {"on_each_member's_sign": {"agree": 2, "disagree": 0}, "on_each_pair's_order": {"agree": 1, "disagree": 0}, "mean_difference": 0.105, "mean_absolute_difference_as_percent_of_the_mean_size": 3.2, "mean_absolute_difference_in_changes_between_members_as_percent_of_their_mean_size": 2.6}, "PBEsol against r²SCAN": {"on_each_member's_sign": {"agree": 2, "disagree": 0}, "on_each_pair's_order": {"agree": 1, "disagree": 0}, "mean_difference": -0.07, "mean_absolute_difference_as_percent_of_the_mean_size": 3.9, "mean_absolute_difference_in_changes_between_members_as_percent_of_their_mean_size": 3.9}}}, {"quantity": "shift from the substrate's own line, of a surface atom that the species has changed, in eV", "methods_and_checks": ["Plane-wave PAW DFT in VASP 6.6.1, as the difference of total energies with and without a core hole, corrected on a surface for the hole's periodic images. Each functional takes the same structure, which r²SCAN+rVV10 in our DFT code relaxed, mostly from a learned potential's proposal. Each element's binding energies are tied to one measured line, so the functionals' agreement on their size shows little, and it's their changes between members that test them. The runs have a frozen core, and on our test molecules r²SCAN's 2p shifts of Al, Si, P and S were on average 6 to 7% larger than all-electron PySCF's, by up to 0.6 eV, and some metals' were off by as large a share or more. A small shift whose initial- and final-state parts nearly cancel can be off by a larger one. A member with unlike atoms of an element gives the sort that its note names. Unless the quantity names an element, that atom can be of another element from one member to the next, as the one that binds comes first. Outside metals each face has its own zero, its vacuum level, so a change of binding energy between faces includes that of their potentials, and spectra wouldn't show it as it stands. Members can differ in their site and coverage, and their own records have the known errors."], "members": [{"member": "H2O", "note": "2p3/2 of surface Si bonded to 3 N, and to O of the species; its sort is unchecked against measurements", "r²SCAN": 1.18, "HSE06": 1.22, "PBEsol": 1.15}, {"member": "O3", "note": "2p3/2 of surface Si bonded to 3 N, and to O of the species; its sort is unchecked against measurements", "r²SCAN": 0.35, "HSE06": 0.37, "PBEsol": 0.33}], "agreement": {"margin": 0.1, "all methods": {"on_each_member's_sign": {"agree": 2, "disagree": 0}, "on_each_pair's_order": {"agree": 1, "disagree": 0}}, "HSE06 against r²SCAN": {"on_each_member's_sign": {"agree": 2, "disagree": 0}, "on_each_pair's_order": {"agree": 1, "disagree": 0}, "mean_difference": 0.03, "mean_absolute_difference_as_percent_of_the_mean_size": 3.9, "mean_absolute_difference_in_changes_between_members_as_percent_of_their_mean_size": 2.4}, "PBEsol against r²SCAN": {"on_each_member's_sign": {"agree": 2, "disagree": 0}, "on_each_pair's_order": {"agree": 1, "disagree": 0}, "mean_difference": -0.025, "mean_absolute_difference_as_percent_of_the_mean_size": 3.3, "mean_absolute_difference_in_changes_between_members_as_percent_of_their_mean_size": 1.2}}}]}